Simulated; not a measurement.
{"step": "SiH2Cl2* → SiH2Cl* + Cl*", "covered_by": "(Cp)*, 6 in the cell, or 4.0 a nm²", "abbreviations": {"Cp": "cyclopentadienyl, C5H5"}, "face": "CoSi₂(111)", "about": "Part of a network of reactions for the thermal atomic layer deposition of CoSi2 on itself. The slab was cut from the crystal at rev-vdW-DF2's lattice (a = 5.349 Å), and is 10.7 Å thick, with its lowest 50% of atoms held and Si outermost. In rev-vdW-DF2 it had the lowest surface energy of 18 endings of 9 low-index faces that aren't polar, each in its smallest cell, at chemical potentials midway between those of the film's equilibria with its two neighbouring solids. In rev-vdW-DF2's tests of this slab with Cl, CO and an adatom, a finer k-mesh than the energies' moved an energy of adsorption by up to 0.02 eV (1.6%), a wider cell (where the site was the same) by 0.01 eV (1.2%), and more held layers by 0.09 eV (7.5%), where the percentages are of those energies' mean size.", "method": "Plane-wave PAW DFT in our DFT code. rev-vdW-DF2 made the structures and vibrations, from starts that learned potentials proposed, and r²SCAN+rVV10, optB88-vdW and RPBE are single points on those structures. optB88-vdW is close kin to rev-vdW-DF2, so their agreement shows little. RPBE has no dispersion, so it binds large fragments too weakly, to the slab and to each other. A star marks what is adsorbed. Energies are electronic, with no zero-point energy unless they say so. PET-MAD ran with D3 dispersion. The slab is Co48Si96, with its lowest 72 atoms held, in a cell of 1.49 nm² by 30 Å, with a dipole correction. Its k-mesh is 2×2 shifted for structures and 3×3 shifted for energies, which are extrapolated from a Gaussian smearing of 0.2 eV. Each energy had a search for lower electronic states. rev-vdW-DF2's also tested for a magnet, and the other methods have spin only where it found one. In a bond or a structure the slab's atoms are marked (s) and the layer's (l), and z is from the slab's highest atom under the layer alone. Atoms count as bonded within 1.22 times the sum of their covalent radii plus 0.1 Å, and hollows of different stacking aren't told apart. Wavenumbers are with the slab held still, so by the reduced mass the stretch of a bond to one of its atoms is too low, by up to about half where that atom is much the lighter. The layer is held still too, so the stretch of a heavy atom's bond to one of its light atoms can be several times too low. The layer's copies are spectators, and whatever the equation names is added to them. Every structure has that same count, which stay whole on the slab but are arranged anew, and its energy is taken against the layer alone, as its own search arranged it, which needn't be the lowest way. What is added can squeeze the spectators into the rest of a small cell, which can cost more than on a wide face at this coverage. Only a metal atom that is added, bare or in a complex, may bond to spectators, and not if one of its ligands is their like. Any other bond to one counts as another species, and so as another step. Whether such a layer would form, or last at a process's temperature, isn't tested here. Each reactant and product is at its lowest found, in a cell of its own with the whole layer. But SiH2Cl2* was sought by landing the free molecule, so a lower form may lie behind a barrier. A path may pass through such a form, and the values still count from the given one.", "the_layer_alone_in_rev-vdW-DF2": {"copies_by_their_bonds": {"C to 1 Si": 3, "C to 1 Co; C to 1 Si (×2)": 1, "C to 1 Co; C to 1 Co and 1 Si; C to 1 Si": 1, "C to 1 Co and 1 Si (×4); C to 1 Si": 1}}, "search": "The learned potential PET-MAD began 18 scans and 40 guesses with the bonds half made, tried tops in 64 further arrangements of the spectators, and refined the lowest. DFT tried 2 of its lowest paths, and a lower one may exist. Moves between sites, of the spectators too, are taken to be faster than the step.", "known_errors": ["Against 15 barriers of small molecules on Ru, Rh, Ir and NiAl, derived from measurements (three are those of functionals that match molecular beams, one of them RPBE), the mean absolute error was 0.41 eV (46% of the mean size) in rev-vdW-DF2, 0.50 (55%) in r²SCAN+rVV10, 0.35 (39%) in optB88-vdW and 0.16 (18%) in RPBE. On average rev-vdW-DF2 put the 7 from the gas 0.56 eV (77%) too low, the 5 splittings on the surface 0.29 eV (31%) too low and the 3 recombinations 0.28 eV (22%) too high. In rev-vdW-DF2, 29 differences between them of over 0.2 eV (0.87 on average) were 58% off, and 86% had the right sign. So rev-vdW-DF2 missed our pass mark (0.2 eV and 25%, with differences under 50% off and 85% right in sign). RPBE met it. Trends between faces are barely tested. No measured case had a halogen, a precursor or a large ligand, or was on Mo or a silicide.", "That check is of clean faces. Among spectators only two values were checked, water's binding among O on Ru and CO's barrier to burning among O on Rh (with 0.44 of a layer, against the measured 0.5), and the mean absolute error was 0.18 eV (20% of the mean size) in rev-vdW-DF2, 0.33 (37%) in r²SCAN+rVV10, 0.18 (21%) in optB88-vdW and 0.27 (30%) in RPBE. These are too few for a pass.", "A lower arrangement may exist. A fragment that is no step's reactant has seldom had such a start.", "Of 161 random states and tops on covered faces, a search twice as long from another seed found one lower by over 0.1 eV for 29 (18%), by 1.12 eV at most, and only a higher one for 25. It found one for 1 of the 2 that had none.", "In 14 random cases with no spin in the narrower cells, VASP's r²SCAN+rVV10 gave the saddles' heights over their two ends within 0.008 eV of this program's on average (1.0% of their mean size), and 0.04 eV at worst."], "outcome": "The top is a saddle that was converged on DFT's forces, with a negative curvature along its mode. DFT relaxations from its two sides gave the structures before and after it. Those could stop at 0.05 eV/Å, so either may be a shelf and no true minimum.", "top_above_the_reactants_eV": {"covered": {"rev-vdW-DF2": 1.73, "r²SCAN+rVV10": 1.82, "optB88-vdW": 1.72, "RPBE": 2.27, "range": "0.55 eV, 29% of their mean size (0.10 eV without RPBE)"}, "clean": {"rev-vdW-DF2": 0.79, "r²SCAN+rVV10": 0.86, "optB88-vdW": 0.88, "RPBE": 1.01}}, "top_above_the_free_molecule_eV": {"covered": {"rev-vdW-DF2": 1.3, "r²SCAN+rVV10": 1.38, "optB88-vdW": 1.14, "RPBE": 2.49, "range": "1.35 eV, 86% of their mean size (0.24 eV without RPBE)", "signs": "agree"}, "clean": {"rev-vdW-DF2": 0.44, "r²SCAN+rVV10": 0.49, "optB88-vdW": 0.43, "RPBE": 1.19}}, "top_above_the_products_eV": {"covered": {"rev-vdW-DF2": 2.1, "r²SCAN+rVV10": 2.28, "optB88-vdW": 2.05, "RPBE": 1.09, "range": "1.19 eV, 63% of their mean size (0.23 eV without RPBE)"}, "clean": {"rev-vdW-DF2": 1.54, "r²SCAN+rVV10": 1.83, "optB88-vdW": 1.47, "RPBE": 1.41}}, "reaction_energy_eV": {"covered": {"rev-vdW-DF2": -0.37, "r²SCAN+rVV10": -0.46, "optB88-vdW": -0.33, "RPBE": 1.18, "range": "1.64 eV, 280% of their mean size (0.13 eV without RPBE)", "signs": "differ, but only by RPBE's"}, "clean": {"rev-vdW-DF2": -0.74, "r²SCAN+rVV10": -0.97, "optB88-vdW": -0.59, "RPBE": -0.4}}, "rates": {"about": "By transition-state theory, at kT/h over the highest in free energy of the top and the two sides, with no tunnelling, diffusion or count of equivalent paths. Where two fragments meet, a constant is per site, and is to be multiplied by both coverages. The adsorbate's atoms vibrate harmonically on a rigid slab, with imaginary modes and those under 50 cm⁻¹ raised to that, which understates the entropy of what is loosely bound. They leave out the layer's own vibrations and the entropy of its arrangements.", "°C": [200, 300, 400], "forward": {"rev-vdW-DF2_zero_point_change_to_the_top_eV": -0.08, "rev-vdW-DF2_prefactor_over_the_top_at_300_°C_per_s": "3.6e+12", "log10_rate_constant_per_s": {"rev-vdW-DF2": [-5.1, -1.9, 0.3], "r²SCAN+rVV10": [-6.1, -2.8, -0.4], "optB88-vdW": [-4.9, -1.8, 0.4], "RPBE": [-10.8, -6.7, -3.8], "range": [5.9, 4.9, 4.2], "range_without_RPBE": [1.2, 1.0, 0.8]}}, "backward": {"rev-vdW-DF2_zero_point_change_to_the_top_eV": -0.06, "rev-vdW-DF2_prefactor_over_the_top_at_300_°C_per_s": "3.6e+14", "log10_rate_constant_per_s": {"rev-vdW-DF2": [-7.2, -3.3, -0.6], "r²SCAN+rVV10": [-9.2, -4.9, -2.0], "optB88-vdW": [-6.7, -2.9, -0.2], "RPBE": [3.5, 5.5, 7.0], "range": [12.7, 10.4, 9.0], "range_without_RPBE": [2.5, 2.0, 1.8]}}, "from_the_gas": {"about": "Of an ideal gas that is trapped at every collision, and then either leaves or takes this step, on 15 sites a nm². It assumes a free way to where the path begins, which may be a ready hole in the layer, so the real chance may be orders of magnitude lower.", "collisions_per_site_and_s_at_10_Pa": [8000.0, 7300.0, 6700.0], "log10_chance_per_collision_if_the_way_in_is_free": {"rev-vdW-DF2": [-16.7, -14.2, -12.4], "r²SCAN+rVV10": [-17.6, -14.9, -12.9], "optB88-vdW": [-15.1, -12.8, -11.2], "RPBE": [-29.4, -24.6, -21.3], "range": [14.3, 11.8, 10.1], "range_without_RPBE": [2.5, 2.1, 1.7]}}}, "in_rev-vdW-DF2": {"apart": {"SiH2Cl2*": "it lies clear of the slab", "Cl*": "Cl to 1 Si", "SiH2Cl*": "Si to 1 Co and 1 Si; H to 1 Co"}, "along_the_path": {"before": {"eV_against_the_top_on_the_structures_mesh": -1.72, "parting_Si2–Cl5_Å": 2.06, "bonded": "it lies clear of the slab"}, "top": {"eV_against_the_top_on_the_structures_mesh": 0.0, "parting_Si2–Cl5_Å": 3.01, "bonded": "Cl to 1 Si"}, "after": {"eV_against_the_top_on_the_structures_mesh": -0.06, "parting_Si2–Cl5_Å": 4.15, "bonded": "Cl to 1 Si"}}, "at_the_top": {"bonds_to_the_slab_Å": {"Cl5–Si(s)": [2.28]}, "own_bonds_Å": {"Cl1–Si2": 2.11, "Si2–H3": 1.5, "Si2–H4": 1.5}, "bader_charge_e": -0.71, "bader_charges_e": {"Cl1": -0.74, "Si2": 1.97, "H3": -0.63, "H4": -0.63, "Cl5": -0.68}, "work_function_eV": {"the_layer_alone": 4.06, "with_it": 4.38}, "moment_of_the_cell_μB": 0.8, "wavenumbers_cm-1": "55i 28 34 53 75 126 146 154 196 451 623 651 878 2071 2122", "to_the_nearest_spectators_Å": ["Cl5–H(l) 2.33", "Cl5–H(l) 2.63", "Cl5–H(l) 2.72"], "structure_Å": "Cl1 0.00 0.00 4.71; Si2 1.69 1.24 4.53; H3 2.64 0.81 5.61; H4 1.21 2.63 4.83; Cl5 3.07 1.55 1.87; Si(s) 3.98 1.50 -0.22; H(l) 5.40 1.63 1.86; H(l) 1.59 3.68 2.35; H(l) 4.73 3.57 2.63"}}, "notes": ["Some of the clean face's values are from a cell of another width.", "In RPBE the reactant lies above the free molecule at this structure, so barriers and rates from that state mean little there."], "doubts": ["Some of these results are doubtful; see the notes after them."], "notes_on_the_results": {"doubts": ["Cl*, with the layer, moves an atom of the slab by about 0.79 Å, so it doesn't simply lie on the face as that was cut.", "SiH2Cl*, with the layer, moves an atom of the slab by about 0.82 Å, so it doesn't simply lie on the face as that was cut.", "In rev-vdW-DF2 the minimum just after the top is shallow, and lies about 2.04 eV above the products' own states. The way on from there wasn't followed, so the barrier may be too low.", "Past the top one product has yet to bond to the surface. DFT didn't follow the rest of the way, so the barrier may be too low."]}, "run_times": ["a search for a fragment's layers with the learned potential PET-MAD (244 atoms): 6,794 s on 16 vCPUs (AMD EPYC).", "anneals by molecular dynamics, and relaxations with a learned potential, and not DFT (204 atoms): 115 s on one shared H100.", "relaxations with a learned potential, and not DFT (204 atoms): 3 s on one shared H100.", "rev-vdW-DF2 relaxation of a slab in our DFT code, 4 runs (204 atoms): 220 to 486 s each on 16 vCPUs (AMD EPYC).", "rev-vdW-DF2 single point on a slab in our DFT code, with a search for lower electronic states, 3 runs (204 to 209 atoms): 369 to 914 s each on 32 vCPUs (AMD EPYC, Intel Xeon).", "a search for a fragment's poses with the learned potential PET-MAD (149 atoms): 615 s on 16 vCPUs (AMD EPYC).", "a search for a step's saddles with the learned potential PET-MAD, 2 runs (149 to 209 atoms): 2,669 to 6,106 s each on 16 vCPUs (AMD EPYC, Intel Xeon).", "a search for a fragment's poses among spectators with the learned potential PET-MAD (209 atoms): 1,246 s on 16 vCPUs (AMD EPYC).", "rev-vdW-DF2 search for a saddle and its ends in our DFT code, with the learned potential PET-MAD choosing the steps, 2 runs (209 atoms): 2,110 to 14,792 s each on 16 vCPUs (AMD EPYC, Intel Xeon).", "r²SCAN+rVV10 single point on a slab in our DFT code, with a search for lower electronic states, 3 runs (204 to 209 atoms): 197 to 1,129 s each on 32 vCPUs (AMD EPYC, Intel Xeon).", "optB88-vdW single point on a slab in our DFT code, with a search for lower electronic states, 3 runs (204 to 209 atoms): 70 to 510 s each on 32 vCPUs (AMD EPYC, Intel Xeon).", "RPBE single point on a slab in our DFT code, with a search for lower electronic states, 3 runs (204 to 209 atoms): 59 to 1,110 s each on 32 vCPUs (AMD EPYC, Intel Xeon).", "rev-vdW-DF2 single point on a slab in our DFT code, with a search for lower electronic states (204 atoms): 80 s on 16 vCPUs (AMD EPYC).", "rev-vdW-DF2 force constants of an adsorbate by finite differences in our DFT code, 2 runs (209 atoms): 1,078 to 3,034 s each on 16 vCPUs (AMD EPYC, Intel Xeon)."]}